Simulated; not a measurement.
{"formula": "SrMnGe", "space_group": "P4/nmm", "property": "relaxed structure and formation energy", "method": {"name": "r²SCAN+rVV10", "program": "dft", "known_error": "On compounds with a large volume per atom in our tests, it missed measured formation enthalpies by 0.06 eV per atom and volumes by 1.7% on average. Its competing phases and elements may have used one too. Put on one zero, their energies agreed within 0.13 meV per atom in nine of ten, but about one magnetic run in fifty ended in another state."}, "notes": ["The hull is built from a list of measured and predicted phases of these elements, in the same method. Most of those were relaxed by a learned potential and then loosely by DFT, which in a few left the potential's cell as it was.", "In our tests the cohesive energies of 22 transition metals missed by 0.4 eV per atom on average, and a compound carries its elements' errors in proportion.", "A crystal with this formula and space group has been made, but this one began from another, predicted structure, and needn't have the same arrangement of atoms.", "Its gap is called direct or indirect in the zone of the magnetic cell, which is twice as large as the crystal's primitive cell and folds its bands.", "r²SCAN+rVV10 can choose the wrong magnetic order, or give one to a crystal that really has none."], "caution": "Some of these results are doubtful; see the notes after them.", "structure": {"origin_choice": 2, "cell": {"a": 4.378, "c": 7.426}, "sites": [["Sr", "2c", 0.25, 0.25, 0.3306], ["Mn", "2a", 0.75, 0.25, 0], ["Ge", "2c", 0.25, 0.25, 0.7976]], "relaxed_in": "r²SCAN+rVV10", "before_relaxation": {"source": "a guess, made by putting other elements into a structure that a learned potential had relaxed, and scaling its cell", "space_group": "P4/nmm", "origin_choice": 2, "cell": {"a": 4.1, "c": 8.91}, "sites": [["Sr", "2c", 0.25, 0.25, 0.3081], ["Mn", "2a", 0.75, 0.25, 0], ["Ge", "2c", 0.25, 0.25, 0.8676]]}}, "values": {"formation_energy_eV_per_atom": -0.581, "energy_above_hull_meV_per_atom": 0, "cohesive_energy_eV_per_atom": 3.74, "band_gap_eV": 0.07, "gap_is_direct": false, "least_direct_gap_eV": 0.1, "density_g_per_cm3": 5.02, "volume_Å3_per_atom": 23.72, "magnetic_order": "antiferromagnetic", "kind_of_order_is_decided_in_this_method": true, "net_moment_μB_per_formula_unit": 0.0, "dimensions_of_bonding": 3, "is_polar": false, "nearest_neighbours_Å": {"Mn–Ge": 2.66, "Sr–Ge": 3.24}, "neighbours": {"Sr": "5 Ge (4 at 3.24 and 1 at 3.47 Å), 4 Mn at 3.29 Å and 4 Sr at 3.99 Å [1 more Ge at 3.96 Å]", "Mn": "4 Ge at 2.66 Å, 4 Mn at 3.10 Å and 4 Sr at 3.29 Å", "Ge": "4 Mn at 2.66 Å and 5 Sr (4 at 3.24 and 1 at 3.47 Å) [1 more Sr at 3.96 Å]"}, "lowest_mixture_of_other_formulas": [{"formula": "SrMn2Ge2", "space_group": "I4/mmm", "share_of_atoms": 0.556, "formation_energy_eV_per_atom": -0.534, "structure_is_from": "the Materials Project"}, {"formula": "Sr2Ge", "space_group": "Pnma", "share_of_atoms": 0.333, "formation_energy_eV_per_atom": -0.665, "structure_is_from": "the Materials Project"}, {"formula": "Mn", "share_of_atoms": 0.111}], "energy_above_that_mixture_meV_per_atom": -62}, "measured": ["The measured magnetic order is antiferromagnetic (quoted by Guin et al., Advanced Materials, 2021).", "The measured ordered moment of its Mn atoms is 3.29 μB, at a low temperature, by neutron diffraction (quoted by Klosek et al., arXiv:cond-mat/0411436, 2004).", "A real order can be non-collinear, or repeat over a longer distance than any of the few arrangements that are calculated.", "An ordered moment that is measured by neutrons includes the orbital part, and in an antiferromagnet is lowered by zero-point fluctuations of the spins, while a calculated one is the spin within a sphere.", "Measured: volume 24.26 Å³/atom (diffraction).", "Measured: volume 24.24 Å³/atom (diffraction)."], "notes_on_the_results": {"notes": ["DFT reaches this structure both by itself and after a learned potential has taken the relaxation's first steps. No distortion of lower symmetry was looked for, except any that an order of spins or orbitals brings, so the crystal may be unstable against one.", "The crystal's relaxation moved far from the starting structure.", "The crystal's strongest bonds, judged by their lengths, formed layers before its relaxation, and now form a three-dimensional network. A bond that joins them, Sr–Ge, has shortened from 4.99 to 3.47 Å.", "The formation energy is relative to fcc Sr (ferromagnetic in r²SCAN+rVV10, unlike the real metal; the moments lower it by about 8 meV per atom), antiferromagnetic δ-Mn (lower in r²SCAN+rVV10 than its usual form) and diamond Ge.", "Learned potentials relaxed some other structures of this formula and put them higher, and DFT didn't calculate them. The nearest is in space group Pnma, and is estimated to lie about 220 meV per atom higher.", "The relaxed crystal is itself among the listed phases, one from the Materials Project, and the Materials Project or the COD lists a sample in its space group.", "Calculated moments can open a gap as narrow as this crystal's in one that is really a metal, as r²SCAN's do in TaSe₂, though a real gap may also be wider."]}, "run_times": {"relaxation_and_ground_state": ["The learned potential PET-OMat, first guess at the structure, which DFT may not use (6 atoms): 15 s on 4 vCPUs (AMD EPYC).", "r²SCAN+rVV10 single point, 12 runs (spin-polarised): from 10 s (6 atoms, 64 k-points) to 32 s (6 atoms, 640 k-points) on 4 vCPUs (AMD EPYC), summing to 3.8 min.", "r²SCAN+rVV10 single point, 7 runs (12 atoms, spin-polarised): from 8 s to 14 s (both of those: 108 k-points, light settings) on 16 vCPUs (AMD EPYC), summing to 74 s.", "r²SCAN+rVV10 relaxation, 3 runs (spin-polarised): from 10 s (6 atoms, 294 k-points, 2 steps) to 21 s (12 atoms, 144 k-points, 6 steps) on 16 vCPUs (AMD EPYC), summing to 52 s.", "r²SCAN+rVV10 relaxation, 2 runs (6 atoms, 100 k-points, spin-polarised): 16 s (2 steps) and 28 s (10 steps) on 4 vCPUs (AMD EPYC).", "r²SCAN+rVV10 single point with band energies, 3 runs (12 atoms, 324 k-points, spin-polarised): from 9 s (bands at 12 k-points) to 32 s (bands at 102 k-points) on 16 vCPUs (AMD EPYC), summing to 52 s.", "Together these used 66 vCPU-minutes."]}}